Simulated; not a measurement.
{"reaction": "[B(SiMe3)3]2 → 2 B(SiMe3)3", "what": "Splitting the dimer of tris(trimethylsilyl)borane, in the gas", "ligands": {"SiMe3": "trimethylsilyl"}, "about": "Each species is calculated as one uncharged molecule in vacuum, in its lowest form found, whatever its form in a real solid, liquid or vapour. Molecules are chosen to fill series, and some have never been made.", "series": ["Splitting the dimer of M(SiMe3)3, in the gas", "Splitting the dimer of BZ3, in the gas"], "method": {"program": "The DFT code, in Gaussian basis sets, with all electrons and scalar relativity (X2C).", "structures": "Shapes, conformers and spins were searched with the learned potential OrbMol-v2. The lowest few of each spin were then relaxed in PBE0-D3(BJ), which also gave the harmonic vibrations. That used x2c-TZVPPall on C and H, and the energies' basis on other atoms.", "energies": "Single points on those structures, each with a search for lower electronic states, in x2c-TZVPPall (quadruple zeta from K on) with added diffuse functions, and with no counterpoise correction. Open shells are unrestricted, and so is a singlet where that lowers it. Each species has the spin that is lowest in ωB97M-V, which is the main method. ωB97M(2) is a double hybrid.", "thermal_terms": "An ideal gas at 1 bar, of rigid rotors with PBE0-D3(BJ)'s unscaled harmonic vibrations. The entropy of modes under about 100 cm⁻¹ is damped by Grimme's formula. Only one conformer counts, so entropies and free energies of floppy molecules are rough. All the methods share these terms, and the spin–orbit shift.", "charges_and_bond_orders": "Intrinsic charges and spin populations come from the DFT code's own form of intrinsic atomic orbitals, and bond orders are Wiberg–Mayer indices in similar orbitals.", "spin_orbit_coupling": "Only degenerate radicals' first-order lowering is counted, from their PBE0 orbitals, or for a free atom from the DFT code's built-in PBE atom."}, "check_against_measurements": "This reaction counts as unchecked, as the check had too few cases like it. On 20 measured enthalpies of splitting dimers (halides of Li, Na, K, Al, Ga, In, Sn and Fe, and Al2Me6), ωB97M-V is off by a mean of 5 kJ/mol (3.1%), and passes the marks that were set beforehand.", "check_of_the_search": "Of 139 random reactions that were searched again, with 2.5 times the effort and other random starts, 0 of 263 species and 2 of 32 saddles came out over 4 kJ/mol lower. The largest fall in a barrier was 41 kJ/mol (13%). The reaction enthalpies moved by a mean of 0.1 kJ/mol (0.04%). That leaves out 1 whose repeat hadn't ended.", "doubts": ["Some of these results are doubtful; see the notes after them."], "products_less_reactants": {"enthalpy_at_298_K_kJ_per_mol": {"ωB97M-V": 51.4, "PBE0-D3(BJ)": 65.1, "r²SCAN-D4": 53.3, "ωB97M(2)": 47.2}, "agreement": "The 4 values agree on its sign. They span 18 kJ/mol, or 35% of ωB97M-V's.", "its_parts_kJ_per_mol": {"ωB97M-V electronic energy": 54.0, "spin–orbit shift": 0.0, "PBE0-D3(BJ) zero-point energy": -4.4, "heating to 298 K": 1.8}, "PBE0-D3(BJ)_entropy_at_298_K_J_per_mol_K": 235, "ωB97M-V_Gibbs_energy_at_1_bar_kJ_per_mol": {"298 K": -19, "500 K": -67, "700 K": -114}, "D3(BJ)_dispersion's_part_of_PBE0's_value_kJ_per_mol": 69.6}, "ceilings_on_the_rate": {"method": "A rough ceiling, as no path was searched: the equilibrium constant, times the rate at which the two products would rejoin if every collision of hard spheres 5 Å across did so, and at most kT/h. A barrier to rejoining, a change of spin or the need to line up makes the real rate lower, perhaps by powers of ten. It's the forward rate alone, in the high-pressure limit, so a small molecule at a reactor's pressure can be far slower, and a surface far faster. The rates aren't checked against measurements, and an error of 10 kJ/mol changes one 8-fold at 300 °C. The methods share their entropies, whose error can be tenfold too, and isn't in the spread.", "200 °C": "In every method it's at the cap that kT/h sets, 10^13.0 per s, so the energies don't limit it.", "300 °C": "In every method it's at the cap that kT/h sets, 10^13.1 per s, so the energies don't limit it.", "400 °C": "In every method it's at the cap that kT/h sets, 10^13.1 per s, so the energies don't limit it."}, "species": [{"species": "[B(SiMe3)3]2", "name": "tris(trimethylsilyl)borane dimer", "formula": "C18H54B2Si6", "spin": "singlet", "starts_relaxed": {"by the learned potential": 76, "by DFT, until clearly higher": 4}, "in_PBE0-D3(BJ)": {"bonds_to_the_centre": [{"ligand": "SiMe3", "count": 4, "distances_Å": {"B–Si": 2.01}, "bond_order": 0.93, "relaxed_force_constant_N_per_m": 203, "ligand's_intrinsic_charge_e": 0.16}, {"ligand": "SiMe3", "count": 2, "distances_Å": {"B–Si": 2.025}, "bond_order": 0.91, "relaxed_force_constant_N_per_m": 190, "ligand's_intrinsic_charge_e": 0.16}], "angles_degrees": {"Si–B–Si": [116, 117]}, "distance_between_the_centres_Å": 4.518, "bond_order_between_the_centres": 0.0, "centre's_charge_e": {"intrinsic": -0.65, "Bader": -1.72}, "dipole_moment_D": 0.01, "highest_filled_level_eV": -6.67, "orbital_gap_eV": 5.13, "zero_point_energy_kJ_per_mol": 1779.7, "entropy_at_298_K_J_per_mol_K": 1094, "strongest_harmonic_infrared_bands_[cm⁻¹,km/mol]": [[851, 316], [872, 1098], [1276, 237], [2627, 264], [3044, 165]], "atoms_Å": "B 0.000 0.000 0.000; C 0.351 1.794 -2.717; Si -0.626 0.427 -1.861; C -2.403 1.036 -1.662; C -0.652 -1.034 -3.051; H 0.417 2.695 -2.105; H -0.141 2.064 -3.655; H 1.366 1.476 -2.962; H -3.034 0.291 -1.175; H -2.838 1.255 -2.641; H -2.448 1.952 -1.068; H -1.016 -0.716 -4.032; H 0.346 -1.456 -3.189; H -1.305 -1.833 -2.695; C -0.010 -2.136 2.522; Si -0.447 -1.843 0.708; C 0.400 -3.216 -0.264; C -2.314 -2.053 0.553; H -0.279 -3.157 2.807; H -0.544 -1.457 3.190; H 1.057 -2.016 2.718; H 0.082 -4.193 0.109; H 0.164 -3.165 -1.327; H 1.486 -3.163 -0.158; H -2.852 -1.257 1.073; H -2.632 -2.047 -0.491; H -2.620 -3.006 0.993; C -1.566 1.370 2.419; Si -0.020 1.494 1.350; C 0.007 3.254 0.688; C 1.510 1.321 2.473; H -2.457 1.470 1.795; H -1.585 2.177 3.156; H -1.636 0.421 2.950; H -0.049 3.970 1.513; H 0.909 3.476 0.118; H -0.849 3.437 0.035; H 2.340 1.577 1.750; H 1.548 2.040 3.289; H 1.609 0.310 2.858; B 3.888 1.196 1.966; C 3.537 -0.598 4.682; Si 4.515 0.768 3.827; C 6.291 0.158 3.627; C 4.540 2.229 5.017; H 3.471 -1.499 4.070; H 4.029 -0.868 5.621; H 2.522 -0.280 4.927; H 6.922 0.904 3.140; H 6.726 -0.060 4.607; H 6.336 -0.757 3.033; H 4.904 1.911 5.997; H 3.542 2.650 5.155; H 5.193 3.028 4.661; C 3.897 3.331 -0.556; Si 4.335 3.039 1.258; C 3.488 4.411 2.230; C 6.202 3.248 1.412; H 4.167 4.352 -0.841; H 4.429 2.652 -1.224; H 2.830 3.213 -0.751; H 3.806 5.388 1.857; H 3.725 4.360 3.293; H 2.402 4.358 2.124; H 6.740 2.452 0.892; H 6.520 3.242 2.456; H 6.508 4.201 0.972; C 5.451 -0.175 -0.454; Si 3.906 -0.298 0.615; C 3.879 -2.058 1.277; C 2.376 -0.124 -0.508; H 6.343 -0.275 0.171; H 5.471 -0.981 -1.191; H 5.522 0.775 -0.984; H 3.935 -2.774 0.452; H 2.976 -2.280 1.848; H 4.735 -2.241 1.930; H 1.545 -0.380 0.216; H 2.338 -0.844 -1.324; H 2.277 0.886 -0.893"}}, {"species": "B(SiMe3)3", "name": "tris(trimethylsilyl)borane", "formula": "C9H27BSi3", "spin": "singlet", "starts_relaxed": {"by the learned potential": 32, "by DFT, until clearly higher": 2}, "in_PBE0-D3(BJ)": {"bonds_to_the_centre": [{"ligand": "SiMe3", "count": 3, "distances_Å": {"B–Si": 2.011}, "bond_order": 0.94, "relaxed_force_constant_N_per_m": 196, "ligand's_intrinsic_charge_e": 0.17}], "angles_degrees": {"Si–B–Si": [119]}, "centre's_charge_e": {"intrinsic": -0.51, "Bader": -1.76}, "dipole_moment_D": 0.1, "highest_filled_level_eV": -6.77, "orbital_gap_eV": 4.37, "zero_point_energy_kJ_per_mol": 887.7, "entropy_at_298_K_J_per_mol_K": 664, "strongest_harmonic_infrared_bands_[cm⁻¹,km/mol]": [[854, 173], [880, 619], [1261, 84], [3042, 95], [3121, 106]], "atoms_Å": "B 0.000 0.000 0.000; C 2.958 -0.641 1.339; Si 1.924 -0.537 -0.231; C 2.851 0.593 -1.419; C 1.825 -2.277 -0.964; H 3.091 0.343 1.794; H 3.951 -1.035 1.108; H 2.505 -1.296 2.085; H 2.392 0.606 -2.408; H 3.885 0.252 -1.526; H 2.879 1.619 -1.047; H 1.316 -2.281 -1.929; H 1.291 -2.958 -0.298; H 2.833 -2.675 -1.110; C 0.115 0.856 3.124; Si -0.843 -0.110 1.822; C -0.784 -1.954 2.236; C -2.638 0.443 1.949; H -0.370 0.751 4.098; H 1.143 0.505 3.214; H 0.143 1.922 2.883; H -1.330 -2.544 1.497; H 0.241 -2.327 2.275; H -1.246 -2.130 3.212; H -3.022 0.244 2.953; H -2.738 1.515 1.764; H -3.280 -0.080 1.238; C -0.304 0.287 -3.283; Si -1.179 0.171 -1.620; C -2.193 -1.424 -1.621; C -2.337 1.652 -1.512; H 0.384 -0.546 -3.443; H -1.037 0.274 -4.095; H 0.268 1.214 -3.369; H -2.861 -1.439 -2.487; H -1.548 -2.304 -1.683; H -2.803 -1.517 -0.721; H -2.970 1.697 -2.402; H -1.777 2.588 -1.459; H -2.984 1.597 -0.636"}}], "notes_on_the_results": {"doubts": ["By the learned potential, [B(SiMe3)3]2 has a rearranged form, with 2 C–Si bonds broken and 1 Si–Si bond formed, that is about 11 kJ/mol lower. The values are for the intact form."], "remarks": ["The lowest dimer found is only partly bridged, by contacts that are longer than usual bonds."]}, "run_times": ["search over shapes, conformers and spins, with the learned potential OrbMol-v2, 2 runs (40 to 80 atoms): 212 to 1,014 s each on 4 vCPUs (AMD EPYC, Intel Xeon).", "PBE0-D3(BJ) relaxations and vibrations, in the DFT code (80 atoms): 79 s on one H200.", "single points in four functionals, with PBE0's charges and bond orders, in the DFT code (80 atoms): 59 s on one H200.", "PBE0-D3(BJ) relaxations and vibrations, in the DFT code (40 atoms): 331 s on 16 vCPUs (AMD EPYC).", "single points in four functionals, with PBE0's charges and bond orders, in the DFT code (40 atoms): 267 s on 16 vCPUs (AMD EPYC)."]}